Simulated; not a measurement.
{"formula": "Ba4HfS6", "space_group": "R-3c", "property": "electric field gradients and quadrupole couplings", "method": {"name": "r²SCAN+rVV10", "program": "dft", "known_error": "In our tests on 74 crystals, 83 quadrupole couplings of various elements lay typically 10% from the measured ones, and within 25% four times in five, though small ones can be far off."}, "notes": ["The gradients are for atoms at rest. Vzz is the tensor's principal value of largest size. A coupling is the size of eQVzz/h, for the isotope's tabulated quadrupole moment Q (Stone, IAEA, INDC(NDS)-0833, 2021). A site's number counts its element's sites in the structure's order.", "Spin–orbit coupling is left out, which can move the gradients at and beside Hf. In our tests it moved some heavy elements' by next to nothing, and Bi's in Bi₂Se₃ by over half.", "The remaining notes are on the crystal's structure and ground state.", "The gap in r²SCAN+rVV10 is typically 20 to 30% too narrow, by our tests."], "caution": "Some of these results are doubtful; see the notes after them.", "structure": {"cell": {"a": 11.99, "c": 14.952}, "sites": [["Ba", "6a", 0, 0, 0.25], ["Ba", "18e", 0.3721, 0, 0.25], ["Hf", "6b", 0, 0, 0], ["S", "36f", 0.0264, 0.1868, 0.4003]], "relaxed_in": "r²SCAN+rVV10", "starting_structure": "a guess, made by putting other elements into another crystal's structure, and relaxing or resizing it with learned potentials"}, "values": {"sites": {"Ba1": {"Vzz_1e21_V_per_m2": -19.6, "asymmetry": 0.0, "isotope": "137Ba", "quadrupole_coupling_size_MHz": 112, "highest_NQR_line_MHz": 55.8}, "Ba2": {"Vzz_1e21_V_per_m2": -7.92, "asymmetry": 0.33, "isotope": "137Ba", "quadrupole_coupling_size_MHz": 45.2, "highest_NQR_line_MHz": 23.0}, "Hf": {"Vzz_1e21_V_per_m2": -1.77, "asymmetry": 0.0, "isotope": "177Hf", "quadrupole_coupling_size_MHz": 145, "highest_NQR_line_MHz": 31.0}, "S": {"Vzz_1e21_V_per_m2": 1.82, "asymmetry": 0.98, "isotope": "33S", "quadrupole_coupling_size_MHz": 3.06, "highest_NQR_line_MHz": 1.76}}}, "ground_state": {"method": "r²SCAN+rVV10", "program": "dft", "energy_above_hull_meV_per_atom": 0, "magnetic_order": "none"}, "notes_on_the_results": {"notes": ["By Löwdin's projections, S's p orbital along the axis of Vzz holds 1.57 electrons, and the two across it 1.61 each on average. These counts move charge from anions to cations, so they compare only between sites with like neighbours, and to about 0.03 electron. In our tests an imbalance of under 0.2 electron followed the gradient poorly.", "Where the asymmetry is near 1, Vzz's sign and axis say little."]}, "run_times": {"this_property": ["r²SCAN+rVV10 single point with electric field gradients (22 atoms, 80 k-points): 18 s on 16 vCPUs (AMD EPYC).", "r²SCAN+rVV10 single point (22 atoms, 80 k-points): 15 s on 16 vCPUs (AMD EPYC).", "Together these used 8.8 vCPU-minutes."]}}